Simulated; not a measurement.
{"formula": "K2Zn5As4", "space_group": "Cmcm", "property": "effective masses", "method": {"name": "r²SCAN without spin–orbit coupling or phonons, as the bare bands' conductivity masses, averaged over each edge's carriers at 300 K", "program": "The DFT code and BoltzTraP2 26.3.1", "known_error": "In our tests against HSE06 with spin–orbit coupling, r²SCAN's mean masses were 8% off for the electrons of 12 semiconductors and 13% off for the holes of nine, which were mostly too light."}, "notes": ["A carrier's mass is the harmonic mean over directions.", "The distance to the next band is the least at one k-point, among the states within 0.1 eV of the edge.", "Coordinates of k are in the reciprocal axes of the conventional cell."], "values": {"electron_mass_mₑ": 0.17, "electron_masses_by_direction_mₑ": {"along a": 0.14, "along c": 0.15, "along b": 0.23}, "electron_density_of_states_mass_mₑ": 0.26, "effective_density_of_conduction_states_at_300_K_per_cm3": 3.2e+18, "conduction_bottom_at": "near k = (1, 0.28, 0)", "distance_to_the_next_conduction_band_eV": 0.47, "hole_mass_mₑ": 0.44, "hole_masses_by_direction_mₑ": {"along a": 0.21, "along b": 0.96, "along c": 1.1}, "hole_density_of_states_mass_mₑ": 1.2, "effective_density_of_valence_states_at_300_K_per_cm3": 3.2e+19, "valence_top_at": "near k = (0, 0, 0.25)", "distance_to_the_next_valence_band_eV": 0.0}, "structure": {"cell": {"a": 11.55, "b": 7.048, "c": 11.606}, "sites": [["K", "8e", 0.2146, 0, 0], ["Zn", "4c", 0, 0.0088, 0.25], ["Zn", "8f", 0, 0.3455, 0.6081], ["Zn", "8g", 0.1436, 0.3889, 0.25], ["As", "8f", 0, 0.2774, 0.0988], ["As", "8g", 0.158, 0.7592, 0.25]], "relaxed_in": "r²SCAN", "starting_structure": "a measured one from the Crystallography Open Database"}, "ground_state": {"method": "r²SCAN", "program": "dft", "energy_above_hull_meV_per_atom": 2, "magnetic_order": "none"}, "notes_on_the_results": {"notes": ["The remaining notes are on the crystal's structure and ground state.", "At its size, the gap in r²SCAN is typically 20 to 40% too narrow, by our tests, and can be under half the real one."]}, "run_times": {"this_property": ["r²SCAN single point with band energies, 6 runs (22 atoms, 48 k-points): from 13 s (bands at 26 k-points) to 49 s (bands at 320 k-points) on 16 vCPUs (AMD EPYC), summing to 4.0 min.", "r²SCAN single point with band energies (22 atoms, 48 k-points, bands at 1 k-point): 23 s on 4 vCPUs (AMD EPYC).", "BoltzTraP2, band interpolation and Boltzmann transport (22 atoms, 5 bands, 625 irreducible k-points): 9 s on 4 vCPUs (Intel Xeon).", "Together these used 65 vCPU-minutes."]}}